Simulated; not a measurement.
{"formula": "PtAs2", "space_group": "Pa-3", "property": "Seebeck coefficient against doping and temperature", "of": {"carriers": "electrons"}, "method": {"name": "Boltzmann equation at a constant relaxation time, on HSE06's bands with spin–orbit coupling, as our own script fitted them to its levels and r²SCAN's", "program": "The DFT code and BoltzTraP2 26.3.1", "known_error": "In our tests on 16 doped crystals with gaps under 1 eV in r²SCAN, it missed 66 measured coefficients by 20 μV/K in the median, and nine in ten by under 70."}, "notes": ["BoltzTraP2 interpolated the bands from 343 k-points that symmetry leaves distinct, and misses further points near the edges by about 1 meV.", "Each mass is that of one parabolic band with as many electrons and the same conductivity or Seebeck coefficient. Those are of the electrons alone, and count the undoped crystal's own among them.", "While one sign of carrier conducts, the coefficient depends on how the relaxation time changes with energy, and not on its length. The second set of values has scattering in proportion to the density of states, which in doped crystals missed measurements by more, nearly always falling short, and sometimes had the wrong sign.", "Doping only moves the Fermi level in the static crystal's bands, which is crude at 10²¹ per cm³. Phonon drag and polarons are left out, and whether the crystal can be so doped or so heated isn't calculated."], "caution": "Some of these results are doubtful; see the notes after them.", "values": {"net_doping_per_cm3": [1e+18, 1e+19, 1e+20, 1e+21], "seebeck_coefficient_microvolt_per_K": {"300 K": [-353, -171, -57, -38], "600 K": [-451, -267, -122, -74], "900 K": [-146, -331, -188, -107]}, "seebeck_coefficient_with_scattering_by_density_of_states_microvolt_per_K": {"300 K": [-293, -118, -15, 0], "600 K": [-384, -195, -41, 28], "900 K": [-324, -249, -79, 25]}, "conductivity_over_relaxation_time_1e18_per_ohm_m_s": {"300 K": [0.18, 1.8, 14, 68], "600 K": [0.16, 1.6, 13, 66], "900 K": [0.37, 1.3, 11, 63]}, "undoped_seebeck_coefficient_microvolt_per_K": {"600 K": -29, "900 K": 6}, "undoped_seebeck_coefficient_with_scattering_by_density_of_states_microvolt_per_K": {"600 K": -461, "900 K": -300}, "undoped_conductivity_over_relaxation_time_1e18_per_ohm_m_s": {"600 K": 0.023, "900 K": 0.34}, "undoped_carriers_of_each_sign_per_cm3": {"600 K": 8.3e+16, "900 K": 1.4e+18}, "fermi_level_above_the_conduction_band_bottom_eV": {"300 K": [-0.04, 0.04, 0.19, 0.44], "600 K": [-0.14, -0.01, 0.17, 0.43], "900 K": [-0.23, -0.1, 0.11, 0.4]}, "conductivity_mass_in_electron_masses": {"300 K": [0.15, 0.16, 0.2, 0.41], "600 K": [0.18, 0.18, 0.22, 0.43], "900 K": [0.22, 0.22, 0.26, 0.45]}, "seebeck_mass_in_electron_masses": {"300 K": [0.33, 0.34, 0.42, 1.3], "600 K": [0.38, 0.39, 0.5, 1.3], "900 K": [0.5, 0.51, 0.62, 1.3]}, "highest_power_factor_over_relaxation_time_1e10_W_per_m_K2_s": {"300 K": 9.7, "600 K": 36, "900 K": 72}, "doping_at_that_power_factor_per_cm3": {"300 K": 9e+20, "600 K": 1e+21, "900 K": 1e+21}, "seebeck_coefficient_at_that_power_factor_microvolt_per_K": {"300 K": -39, "600 K": -74, "900 K": -107}, "with_a_coefficient_of_at_least_100_microvolt_per_K": {"highest_power_factor_over_relaxation_time_1e10_W_per_m_K2_s": {"300 K": 5.5, "600 K": 24}, "doping_at_that_power_factor_per_cm3": {"300 K": 2e+19, "600 K": 2e+20}, "seebeck_coefficient_at_that_power_factor_microvolt_per_K": {"300 K": -122, "600 K": -100}}, "gap_of_these_bands_eV": 0.64}, "structure": {"cell": {"a": 6.009}, "sites": [["Pt", "4a", 0, 0, 0], ["As", "8c", 0.384, 0.384, 0.384]], "relaxed_in": "r²SCAN", "starting_structure": "a measured one from the Crystallography Open Database"}, "ground_state": {"method": "r²SCAN", "program": "dft", "energy_above_hull_meV_per_atom": 0, "magnetic_order": "none"}, "notes_on_the_results": {"notes": ["The bands are r²SCAN's, corrected by a fit to HSE06's own levels at 34 k-points. Near the edges the fit misses a point that is left out of it by about 4 meV, on average.", "The bands have a gap of 0.64 eV, against a gap of 0.39 eV in r²SCAN with spin–orbit coupling.", "Within 0.3 eV of their bottom, the conduction bands have minima at R (one valley, shared by 3 bands) and at R (one valley, 0.23 eV higher). Valleys with a barrier of under 15 meV between them count as one.", "The undoped crystal's own electrons and holes change the coefficient by 10 μV/K or more up to 10¹⁹ per cm³ at 900 K, and the second set's often at heavier doping and lower temperature too. Those values hang on the gap, and on giving electrons and holes the same relaxation time.", "The undoped values hang on the gap, and the coefficient above all on the assumption that electrons and holes have the same relaxation time. At 900 K the two sets disagree even in its sign, so the bands alone don't settle it. At 600 K they hold only for a perfect crystal, since a real one's defects can outnumber so few carriers. At 300 K the gap is too wide for the sums to give them.", "The highest power factor is sought among the dopings of 10¹⁷ to 10²¹ per cm³ that give the coefficient the carriers' own sign, and leave the Fermi level within 0.5 eV of the gap. At 600 and 900 K it is still rising at one of those limits. At 300 and 600 K its coefficient is under 100 μV/K in size, so the carriers' own conduction of heat would leave a poor thermoelectric.", "The remaining notes are on the crystal's structure and ground state.", "In r²SCAN, a gap as narrow as this crystal's is often half the real one, or less."]}, "run_times": {"this_property": ["r²SCAN+SOC single point with band energies, 9 runs (12 atoms, 5×5×5 k-mesh): from 8 s (bands at 22 k-points) to 30 s (bands at 21 k-points) on 16 vCPUs, summing to 3.0 min.", "Gaussian-process model of a hybrid's correction to the bands, 3 runs: 2 to 3 s each on 4 vCPUs (Intel Xeon), summing to 7 s.", "HSE06+SOC single point with band energies, 5 runs (12 atoms, 3×3×3 k-mesh, bands at 6 k-points, light settings): 51 s to 2.9 min each on 32 vCPUs, summing to 9.0 min.", "BoltzTraP2, band interpolation and Boltzmann transport (12 atoms, 9 bands, 343 irreducible k-points): 18 s on 4 vCPUs (Intel Xeon).", "BoltzTraP2, band interpolation and search for valleys (12 atoms, 9 bands, 343 irreducible k-points): 14 s on 4 vCPUs (Intel Xeon).", "Together these used 5.6 vCPU-hours."]}}